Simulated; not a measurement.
{"formula": "CsLiCeS3", "space_group": "P2_1/m", "property": "orbital make-up of the electronic states", "method": {"name": "r²SCAN+rVV10, with Löwdin's projections of the states", "program": "our DFT code", "known_error": "In our tests on 61 crystals, our DFT code and VASP agreed within 0.05 eV on a centre and 1 point on a share nine times in ten, but another choice of orbitals often changes a share by 10 to 60% of itself, and typically moves a centre by 0.1 eV, or by 0.3 for an early metal's d and 0.7 for a metal's p."}, "notes": ["Our DFT code projects the states on free atoms' orbitals, made orthogonal by Löwdin's method, and our own script averages over energy, so counts and shares are approximate.", "A shell's centre is the mean energy of the middle 80% of its filled states, over all its element's atoms, and its marks are the means around their 10% and 90% points. Its count includes its share of the bonds, so a formally empty shell has one too.", "Energies are from the valence-band top, and states are counted down to −12 eV, or −17 for Cs 5p, Ce 5d and S 3p. A shell may have gaps between its marks, so its centre is a mean and needn't be a level. Weight in a distant band can pull a mark far out, and the centre too.", "The shares of the highest filled and the lowest empty state are means over any states that are degenerate with them. Those within 0.3 eV can differ, since a flatter band nearby can outweigh that state.", "The rest of the states lies in shells that aren't named, such as most elements' outer s, or in no orbital, as between the atoms. Most metals' empty p shells aren't projected on, so their neighbours' counts and shares take in part of that weight.", "The empty d shell of Cs isn't projected on, so the other atoms' shares take in part of that weight.", "The d shell of Ce is wide enough to take in part of the neighbours' states, so its weight in the filled states can be too high.", "These states are calculated without spin–orbit coupling, which would split Ce 4f and Cs 5p.", "The remaining notes are on the crystal's structure and ground state.", "r²SCAN leaves the 4f electron of trivalent Ce at the Fermi level, which can make an insulator a metal. A partly filled 4f shell has several states in r²SCAN, and a calculation can end in one that is up to 0.1 eV per atom above the lowest.", "The gap in r²SCAN+rVV10 is typically 20 to 30% too narrow, by our tests."], "caution": "The crystal's structure or ground state is in some doubt; see the notes after the results.", "values": {"filled_shells": {"Cs 5p": {"electrons_per_atom": 6.0, "centre_eV": -7.31, "lower_mark_eV": -7.6, "upper_mark_eV": -7.1}, "Ce 5d": {"electrons_per_atom": 2.1, "centre_eV": null, "lower_mark_eV": null, "upper_mark_eV": -1.0}, "Ce 4f": {"electrons_per_atom": 1.0, "centre_eV": -0.62, "lower_mark_eV": -1.4, "upper_mark_eV": -0.3}, "S 3p": {"electrons_per_atom": 4.8, "centre_eV": -1.17, "lower_mark_eV": -2.2, "upper_mark_eV": -0.4}}, "shares_within_0.3_eV_of_the_valence_band_top_percent": {"S 3p": 86, "Ce 4f": 10, "Ce 5d": 1, "the rest": 2}, "shares_within_0.3_eV_of_the_conduction_band_bottom_percent": {"Ce 4f": 97, "S 3p": 2, "Ce 5d": 1, "the rest": 1}, "shares_of_the_highest_filled_state_percent": {"S 3p": 92, "Ce 4f": 5, "Ce 5d": 1, "the rest": 2}, "shares_of_the_lowest_empty_state_percent": {"Ce 4f": 99}}, "structure": {"cell": {"a": 9.105, "b": 4.166, "c": 9.547, "beta": 109.12}, "sites": [["Cs", "2e", 0.2165, 0.25, 0.2613], ["Li", "2e", 0.0783, 0.25, 0.5965], ["Ce", "2e", 0.6818, 0.25, 0.1543], ["S", "2e", 0.133, 0.25, 0.8648], ["S", "2e", 0.5233, 0.25, 0.8512], ["S", "2e", 0.8067, 0.25, 0.4445]], "relaxed_in": "r²SCAN+rVV10", "starting_structure": "a calculated one from the Alexandria database"}, "ground_state": {"method": "r²SCAN+rVV10", "program": "our DFT code", "energy_above_hull_meV_per_atom": 18, "magnetic_order": "none"}, "notes_on_the_results": {"notes": ["Part of Ce 5d lies far down, among the s bands, which pull its lower mark down to −11.0 eV, and can pull its centre too, which comes out at −2.90 eV, so neither is given as a value.", "The highest energy at which Cs 5p holds most of the states is −6.98 eV, and the next band begins 4.40 eV above that.", "The remaining notes are on the crystal's structure and ground state.", "Its Ce comes out tetravalent, with no moment, which is doubtful in a compound without N, O, F or Cl: in our tests Ce was trivalent in all 30 such compounds that had a gap and a measured structure, though most of their formulas ask for that. So the real crystal, if it exists, may have moments on Ce, and then a narrower gap or none, whatever the method's usual error."]}, "run_times": {"this_property": ["Our DFT code, r²SCAN+rVV10 single point with density of states (12 atoms, 54 k-points, 546-point k-mesh for the density of states): 25 s on 16 vCPUs (Intel Xeon)."]}}